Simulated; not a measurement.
{"material": "amorphous SiO₂/largely crystalline HfO₂ with an oxide layer of 50% La and 50% Sc", "family": "dipole layers between amorphous silica and largely crystalline hafnia", "design": {"dopant": "La", "codopant": "Sc", "share": 50}, "added_cations_1e14_per_cm2": {"La": 3.63, "Sc": 3.63}, "method": "Learned potentials made this structure. NEP89 quenched the two films, and PET-MAD relaxed them, and then, with every mass set to 25 u, melted the middle of the stack at 5000 K, held it at 3200 K for 4.5 ps, cooled it to 1400 K in 9 ps and then to 100 K, and relaxed it. r²SCAN at 500 eV (PAW, Γ point, dipole correction) then relaxed it for up to 12 steps, towards 0.12 eV/Å. Atoms tagged 0 stayed where the potentials put them, and those tagged 2 moved as one body. The undoped stacks' and crystalline oxides' values were calculated beforehand in the DFT code, with the same PAW files. A threshold shift is the vacuum step of a blank, which is the same stack with a layer of HfO₂, less this stack's.", "check_against_measurements": "This method missed its check: for six elements, differences between mean shifts were 0.32 V off, where 0.25 was allowed and predicting no change gives 0.44. That supports a large change's direction, and not its size. The other quantities are unchecked. Measured with Sc alone, in other stacks: −0.05 V for a whole film of its oxide, with fixed charge taken out (Adachi et al., ECS Transactions 11(4), 157, 2007).", "limits": "There is no silicon channel, gate metal or fixed charge, and the layer was put at the interface by hand. The potentials have no explicit long-range electrostatics. PET-MAD's energies favour large dipoles more than r²SCAN's do, so it probably exaggerates differences between layers. The slab's free faces can set its gap. The melt's height is fixed by an assumed volume for each oxide, which the added thickness mostly repeats.", "note": "This is one small glass. Its step scatters from glass to glass by 0.6 to 1.2 V, depending on the layer, so only the mean of many is a prediction. A state's shares are as the DFT code divides it among the atoms, and another division would give other shares.", "zero_of_the_shifts": "The blank only adds HfO₂ to HfO₂, which should shift nothing, yet its vacuum step lies 0.26 ± 0.05 V from that of the stack with no layer, for an unknown cause. So the zero of these shifts is unsure by about that much, and those from the blank were mostly more negative than the measured ones.", "threshold_shift_of_all_cells_V": {"mean": -0.437, "standard_error": 0.065, "cells": 128, "mean_from_the_stack_with_no_layer": -0.172}, "r2SCAN": {"vacuum_step_hafnia_less_silica_eV": -0.32, "slab_gap_eV": 4.165, "highest_filled_state_shares": {"O": 0.94, "Si": 0.01, "Hf": 0.02, "La": 0.0, "Sc": 0.02}, "lowest_empty_state_shares": {"O": 0.61, "Si": 0.13, "Hf": 0.04, "La": 0.16, "Sc": 0.06}, "threshold_shift_V": -1.357, "largest_force_left_eV_per_angstrom": 0.42, "dopants": {"La": {"effective_coordination_number": 5.09, "oxygen_bond_angstrom": 2.429, "share_of_its_oxygens_on_Si": 0.35, "share_of_its_oxygens_on_Hf": 0.71}, "Sc": {"effective_coordination_number": 4.62, "oxygen_bond_angstrom": 2.043, "share_of_its_oxygens_on_Si": 0.4, "share_of_its_oxygens_on_Hf": 0.47}}, "Si_O_Si_bridges": 43, "oxygens_on_one_Si": 10, "O_O_bonds": 0}, "structure_from_the_learned_potentials": {"cell_angstrom": [10.5, 10.5, 29.0], "elements": "O O O O Si O O Si Si Si O O Si O O O O Si Si O O O O O Si Si O Si O O O O O Si Si Si O Si Si Si Si O O O O O O Si O O O O O O O O O O Si Si Si O O Si O O Si O O O Si O O O Hf O O Hf O O O Hf O O Hf O Hf Hf O O O O Hf Hf Hf O O O Hf Hf O O O O O O O Hf Hf Hf Hf O O Hf Hf O O O O Hf O O Hf Hf O Hf O Hf O O O Hf O O O O O O Hf O O O O O O La La O La O Sc O Sc O O Sc Sc O O O La O O O", "tags": "01001011111001110110111010011010100000000111001001101010000100000110111021211212122221222112111221122222221111111222111112112112121212122222121111111111111111111111", "positions_angstrom": [[6.782, 2.084, 7.466], [9.189, 8.433, 10.602], [2.41, 1.189, 8.263], [6.141, 0.869, 5.226], [7.713, 4.711, 15.764], [6.708, 7.78, 6.494], [4.956, 7.286, 12.249], [0.165, 0.797, 11.453], [9.996, 5.033, 9.728], [9.441, 8.686, 12.184], [1.495, 5.785, 13.27], [4.824, 8.987, 5.347], [7.979, 6.825, 6.912], [5.129, 2.382, 11.956], [4.716, 6.292, 9.631], [8.613, 5.816, 10.074], [10.348, 5.186, 8.148], [2.602, 0.355, 9.663], [8.261, 7.362, 9.816], [9.706, 1.882, 7.868], [1.597, 0.934, 10.776], [8.175, 9.082, 13.079], [9.72, 3.548, 10.332], [5.014, 4.557, 7.663], [5.329, 1.001, 11.132], [10.426, 5.354, 6.532], [1.465, 5.712, 6.081], [0.213, 5.858, 12.356], [2.194, 9.338, 9.265], [2.702, 5.34, 8.358], [0.559, 5.762, 10.752], [10.083, 3.88, 5.976], [10.488, 2.082, 12.425], [9.359, 0.531, 8.703], [7.016, 2.098, 5.853], [4.957, 0.007, 5.954], [5.346, 5.989, 5.404], [6.513, 0.741, 8.323], [1.21, 9.049, 7.986], [5.143, 7.518, 6.014], [9.977, 2.309, 6.322], [6.802, 7.536, 10.528], [0.048, 9.914, 12.367], [9.716, 4.613, 12.724], [9.336, 6.486, 6.037], [7.905, 10.429, 8.341], [4.004, 0.389, 10.424], [2.366, 6.455, 7.231], [0.948, 1.643, 5.987], [5.905, 0.034, 12.274], [6.269, 1.206, 9.836], [7.331, 5.355, 7.102], [7.991, 2.504, 12.286], [8.602, 1.874, 5.513], [3.99, 3.879, 10.234], [1.222, 7.476, 7.777], [6.362, 3.542, 5.453], [3.753, 7.246, 6.877], [2.174, 0.802, 6.667], [5.582, 6.508, 10.982], [5.979, 4.816, 6.383], [10.334, 9.829, 8.262], [5.356, 10.391, 7.552], [4.13, 4.898, 8.979], [1.809, 9.721, 6.639], [10.096, 7.331, 12.785], [4.774, 3.943, 11.727], [3.577, 0.885, 5.847], [9.527, 0.758, 10.299], [6.008, 4.99, 11.429], [9.349, 3.221, 11.919], [8.545, 7.534, 8.232], [7.671, 5.666, 21.947], [6.128, 4.243, 19.54], [2.419, 6.785, 22.244], [2.349, 7.053, 20.152], [0.728, 7.0, 18.11], [9.421, 1.534, 22.245], [9.384, 8.792, 16.185], [7.669, 8.192, 21.755], [2.403, 1.456, 16.231], [4.169, 4.201, 23.344], [4.161, 2.945, 21.761], [5.919, 8.158, 23.707], [2.419, 1.536, 22.245], [4.138, 9.811, 17.757], [5.921, 6.784, 22.239], [4.168, 9.45, 23.342], [2.422, 5.351, 23.774], [2.616, 4.442, 15.618], [7.407, 9.514, 17.658], [0.666, 8.192, 21.758], [7.644, 8.356, 19.535], [2.377, 0.668, 18.146], [4.268, 3.225, 19.679], [5.922, 5.35, 23.768], [0.667, 2.942, 21.763], [9.406, 9.504, 19.371], [5.973, 0.557, 18.104], [5.92, 1.534, 22.244], [9.42, 2.906, 23.716], [2.417, 8.158, 23.713], [5.919, 0.098, 23.77], [2.42, 0.1, 23.772], [4.169, 0.419, 21.952], [7.669, 2.942, 21.76], [0.481, 1.747, 18.085], [9.583, 5.759, 18.33], [7.731, 2.874, 19.688], [0.622, 3.041, 19.664], [4.133, 8.538, 19.636], [7.794, 6.806, 18.109], [0.904, 9.744, 17.579], [0.669, 9.447, 23.343], [7.67, 9.446, 23.341], [9.42, 0.097, 23.772], [0.836, 4.429, 18.056], [2.385, 9.602, 19.692], [5.886, 7.038, 19.993], [9.315, 0.069, 17.501], [2.369, 1.792, 19.968], [7.67, 0.417, 21.954], [2.391, 5.715, 18.596], [5.723, 5.882, 18.204], [9.419, 8.155, 23.71], [0.667, 8.457, 19.568], [3.895, 7.147, 18.168], [7.671, 4.2, 23.34], [4.062, 4.592, 18.064], [9.419, 5.349, 23.77], [9.103, 4.625, 16.683], [0.67, 4.198, 23.347], [2.456, 4.31, 20.016], [5.918, 2.909, 23.712], [4.241, 1.898, 18.156], [0.67, 0.415, 21.952], [0.672, 5.664, 21.954], [2.418, 2.909, 23.717], [9.422, 6.783, 22.241], [4.161, 8.194, 21.758], [9.467, 1.854, 20.23], [4.169, 5.668, 21.953], [5.933, 1.752, 20.066], [9.259, 4.277, 19.593], [6.412, 4.539, 16.777], [7.573, 1.277, 14.195], [0.82, 9.131, 15.293], [9.645, 0.952, 15.705], [4.474, 2.996, 16.007], [5.742, 7.106, 16.601], [4.421, 8.45, 16.198], [4.064, 4.43, 13.086], [3.087, 5.784, 14.239], [9.462, 7.05, 20.082], [5.991, 8.945, 14.882], [6.176, 8.718, 12.942], [7.495, 7.911, 15.98], [5.924, 1.163, 16.157], [5.914, 9.56, 19.687], [2.834, 7.79, 15.208], [0.604, 3.024, 15.993], [7.84, 1.53, 18.161], [7.79, 6.18, 15.088], [7.615, 3.393, 14.855]]}, "structure_after_r2SCAN": {"cell_angstrom": [10.5, 10.5, 29.0], "elements": "O O O O Si O O Si Si Si O O Si O O O O Si Si O O O O O Si Si O Si O O O O O Si Si Si O Si Si Si Si O O O O O O Si O O O O O O O O O O Si Si Si O O Si O O Si O O O Si O O O Hf O O Hf O O O Hf O O Hf O Hf Hf O O O O Hf Hf Hf O O O Hf Hf O O O O O O O Hf Hf Hf Hf O O Hf Hf O O O O Hf O O Hf Hf O Hf O Hf O O O Hf O O O O O O Hf O O O O O O La La O La O Sc O Sc O O Sc Sc O O O La O O O", "tags": "01001011111001110110111010011010100000000111001001101010000100000110111021211212122221222112111221122222221111111222111112112112121212122222121111111111111111111111", "positions_angstrom": [[6.782, 2.084, 7.466], [9.293, 8.346, 10.559], [2.41, 1.189, 8.263], [6.141, 0.869, 5.226], [8.234, 4.796, 15.119], [6.708, 7.78, 6.494], [4.981, 7.102, 12.268], [0.166, 0.844, 11.41], [10.069, 5.019, 9.714], [9.656, 8.593, 12.114], [1.749, 5.497, 13.084], [4.824, 8.987, 5.347], [7.979, 6.825, 6.912], [5.088, 2.265, 11.946], [4.753, 6.28, 9.622], [8.664, 5.766, 10.072], [10.348, 5.186, 8.148], [2.591, 0.365, 9.666], [8.31, 7.302, 9.815], [9.706, 1.882, 7.868], [1.601, 1.043, 10.747], [8.375, 8.839, 13.031], [9.86, 3.521, 10.276], [5.014, 4.557, 7.663], [5.341, 0.939, 11.063], [10.426, 5.354, 6.532], [1.465, 5.712, 6.081], [0.463, 5.822, 12.246], [2.158, 9.349, 9.288], [2.702, 5.34, 8.358], [0.688, 5.795, 10.619], [10.083, 3.88, 5.976], [10.378, 2.076, 12.423], [9.359, 0.531, 8.703], [7.016, 2.098, 5.853], [4.957, 0.007, 5.954], [5.346, 5.989, 5.404], [6.513, 0.741, 8.323], [1.21, 9.049, 7.986], [5.143, 7.518, 6.014], [9.977, 2.309, 6.322], [6.864, 7.467, 10.596], [0.134, 9.925, 12.259], [9.824, 4.698, 12.553], [9.336, 6.486, 6.037], [7.905, 10.429, 8.341], [3.991, 0.294, 10.437], [2.366, 6.455, 7.231], [0.948, 1.643, 5.987], [6.128, -0.076, 12.002], [6.193, 1.313, 9.762], [7.331, 5.355, 7.102], [7.892, 2.676, 12.012], [8.602, 1.874, 5.513], [3.994, 3.866, 10.23], [1.222, 7.476, 7.777], [6.362, 3.542, 5.453], [3.753, 7.246, 6.877], [2.174, 0.802, 6.667], [5.638, 6.392, 10.97], [5.979, 4.816, 6.383], [10.334, 9.829, 8.262], [5.356, 10.391, 7.552], [4.13, 4.898, 8.979], [1.809, 9.721, 6.639], [10.563, 7.375, 12.687], [4.851, 3.842, 11.678], [3.577, 0.885, 5.847], [9.503, 0.751, 10.294], [6.089, 4.866, 11.316], [9.336, 3.295, 11.842], [8.545, 7.534, 8.232], [8.056, 5.748, 21.258], [6.549, 4.338, 18.929], [2.804, 6.868, 21.555], [2.763, 7.148, 19.431], [1.161, 7.128, 17.398], [9.806, 1.616, 21.556], [9.722, 8.788, 15.722], [8.054, 8.275, 21.066], [2.709, 1.77, 15.637], [4.554, 4.284, 22.655], [4.546, 3.027, 21.072], [6.304, 8.24, 23.018], [2.804, 1.619, 21.556], [4.494, 9.956, 17.13], [6.306, 6.866, 21.55], [4.553, 9.533, 22.653], [2.807, 5.434, 23.084], [3.053, 5.209, 15.556], [7.74, 9.638, 17.036], [1.051, 8.274, 21.068], [7.991, 8.459, 18.877], [2.731, 0.823, 17.519], [4.678, 3.356, 19.018], [6.307, 5.432, 23.078], [1.052, 3.025, 21.074], [9.786, 9.56, 18.77], [6.308, 0.67, 17.51], [6.305, 1.616, 21.554], [9.805, 2.989, 23.026], [2.802, 8.241, 23.024], [6.304, 0.18, 23.081], [2.805, 0.182, 23.082], [4.554, 0.502, 21.262], [8.054, 3.024, 21.07], [0.77, 1.834, 17.438], [10.02, 5.93, 17.702], [8.124, 2.978, 19.005], [0.986, 3.159, 18.984], [4.476, 8.605, 18.988], [8.175, 6.937, 17.419], [1.291, 9.86, 17.013], [1.054, 9.53, 22.653], [8.055, 9.529, 22.651], [9.805, 0.179, 23.083], [1.137, 4.514, 17.402], [2.782, 9.726, 19.066], [6.29, 7.118, 19.311], [9.674, 0.135, 16.995], [2.69, 1.871, 19.313], [8.055, 0.5, 21.264], [2.812, 5.738, 17.636], [6.204, 5.948, 17.518], [9.804, 8.238, 23.021], [1.123, 8.53, 18.908], [4.326, 7.272, 17.465], [8.056, 4.282, 22.651], [4.603, 4.664, 17.412], [9.803, 5.432, 23.08], [9.643, 5.058, 15.944], [1.055, 4.281, 22.657], [2.865, 4.384, 19.177], [6.303, 2.992, 23.022], [4.58, 1.997, 17.542], [1.055, 0.498, 21.263], [1.056, 5.746, 21.264], [2.803, 2.991, 23.028], [9.806, 6.865, 21.551], [4.546, 8.276, 21.068], [9.835, 1.93, 19.547], [4.554, 5.75, 21.263], [6.328, 1.825, 19.375], [9.607, 4.365, 18.874], [6.976, 4.536, 16.145], [7.838, 1.228, 13.903], [1.128, 9.177, 14.78], [10.039, 0.895, 15.137], [4.651, 3.158, 15.392], [6.097, 7.039, 15.826], [4.766, 8.485, 15.726], [4.289, 4.331, 13.11], [3.422, 6.098, 13.849], [9.858, 7.133, 19.414], [6.289, 9.14, 14.511], [6.356, 8.621, 12.673], [7.888, 7.919, 15.322], [6.227, 1.399, 15.538], [6.265, 9.651, 19.05], [3.209, 8.043, 14.557], [0.586, 3.077, 15.354], [8.21, 1.63, 17.464], [8.052, 6.181, 14.289], [8.642, 3.32, 14.525]]}, "run_times": ["melt and quench of 2 cells with the learned potential PET-MAD, 64 runs (164 atoms): 2,180 to 5,998 s each on 4 vCPUs (AMD EPYC, Intel Xeon).", "r²SCAN relaxation, 128 runs (164 atoms): 141 to 934 s each on 16 vCPUs (AMD EPYC, Intel Xeon).", "HSE06 single point, 4 runs (164 atoms): 595 to 769 s each on 16 vCPUs (AMD EPYC, Intel Xeon)."]}